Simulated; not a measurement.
{"formula": "Pb3Mn3(TeO6)(PO4)2", "space_group": "P321", "property": "lattice thermal conductivity", "of": {"temperature_K": 300}, "method": {"name": "harmonic phonons by finite displacements in r²SCAN+U", "program": "Our DFT code for the forces and phonopy 4.13 for the interpolation, with our own scripts for the force constants and sums", "known_error": "In our tests of r²SCAN, 11 of 136 crystals with a measured structure had an imaginary mode, and in 7 crystals whose lowest mode was at 20i to 73i cm⁻¹, VASP's lay within 9 cm⁻¹ of it."}, "notes": ["Its magnetic state has less symmetry than its space group, as has any distortion that comes with it, which can split modes, and where it makes two kinds of one named point, the softer is listed.", "The vibrations are calculated without spin–orbit coupling, which can shift them with such heavy atoms.", "The remaining notes are on the crystal's structure and ground state.", "In our tests on oxides, the gap in r²SCAN with a U missed measured ones by 0.5 eV on average, and was about as often too wide as too narrow.", "With spin–orbit coupling a gap in r²SCAN+U is usually too narrow, so it needn't be nearer the real one than the gap without.", "r²SCAN+U can choose the wrong magnetic order, or give one to a crystal that really has none."], "caution": "The crystal's structure or ground state is in some doubt; see the notes after the results.", "values": {"conductivity_W_per_m_K": null}, "structure": {"cell": {"a": 8.538, "c": 5.342}, "sites": [["Pb", "3e", 0.3981, 0, 0], ["Mn", "3f", 0.7471, 0, 0.5], ["P", "2d", "1/3", "2/3", 0.439], ["Te", "1a", 0, 0, 0], ["O", "2d", "1/3", "2/3", 0.7243], ["O", "6g", 0.0874, 0.2125, 0.7933], ["O", "6g", 0.2121, 0.7379, 0.329]], "relaxed_in": "r²SCAN+U (U = 1.7 eV on Mn)", "starting_structure": "a calculated one from the Materials Project"}, "ground_state": {"method": "r²SCAN+U", "program": "our DFT code", "energy_above_hull_meV_per_atom": 5, "magnetic_order": "ferrimagnetic", "kind_of_order_is_decided_in_this_method": false}, "notes_on_the_results": {"notes": ["No conductivity was calculated, since the Boltzmann equation needs every phonon to be real.", "There are imaginary modes at 2 of the 6 wavevectors that were calculated. The lowest calculated mode is 14i cm⁻¹ at M. It has 72% of its kinetic energy on Pb and 19% on O. O moves furthest. So the crystal would probably distort at 0 K, unless zero-point motion prevents it. Heat can make such a structure stable, which harmonic phonons can't show. The interpolation between the waves goes down to 24i cm⁻¹, which may be its own error.", "The remaining notes are on the crystal's structure and ground state.", "The magnetic order is undecided, since the lowest states are too close to rank with confidence.", "The gap depends on the order: in r²SCAN+U and on the same k-points, another state, with opposed spins and no net moment, has a gap that is 0.08 eV wider."]}, "run_times": {"this_property": ["Our DFT code, r²SCAN+U single point, 317 runs (spin-polarised): from 18 s (23 atoms, 64 k-points) to 1.9 min (46 atoms, 32 k-points) on 16 vCPUs (AMD EPYC), summing to 4.7 h.", "Our DFT code, PBEsol+U single point (23 atoms, 36 k-points, spin-polarised): 25 s on 4 vCPUs (AMD EPYC).", "Our DFT code, PBEsol+U single point (23 atoms, 120 k-points, spin-polarised): 28 s on 16 vCPUs (AMD EPYC).", "Our DFT code, PBEsol+U relaxation (23 atoms, 36 k-points, spin-polarised, 6 steps): 27 s on 16 vCPUs (AMD EPYC).", "Our DFT code, PBEsol+U single point with band energies, 3 runs (23 atoms, 120 k-points, spin-polarised): from 40 s (bands at 37 k-points) to 48 s (bands at 77 k-points) on 16 vCPUs (AMD EPYC), summing to 2.2 min.", "Our DFT code, PBEsol+U DFPT permittivity and Born charges with their ground state (23 atoms, 48 k-points, further k-points of its own for the field's response, spin-polarised): 79 s on 16 vCPUs (AMD EPYC).", "phonopy, phonon spectrum and thermal properties from given force constants (23 atoms): 12 s on 4 vCPUs (AMD EPYC).", "phonopy, phonon density of states from given force constants (23 atoms): 6 s on 4 vCPUs (AMD EPYC).", "Together these used 76 vCPU-hours."]}}